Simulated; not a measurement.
{"formula": "Cu2CdGeS4", "space_group": "Pmn2_1", "property": "an insulator's quasiparticle gap, as photoemission measures it", "method": {"name": "G₀W₀, starting from the crystal as relaxed in r²SCAN", "program": "dft", "settings": {"start": "HSE06"}, "as_run": ["G₀W₀ from HSE06, by the DFT code, on the structure that r²SCAN relaxed in the DFT code, with the screening's full dependence on frequency and without spin–orbit coupling or phonons."], "by_quantity": ["band gap, least direct gap: G₀W₀ from HSE06"], "in_general": "One step of many-body perturbation theory corrects a starting functional's band edges for screened exchange and correlation. Excitons, phonons and spin–orbit coupling, which usually lower absorption edges, are left out. Started from r²SCAN it averaged 0.1 eV above 24 simple solids' measured gaps, and started from HSE06 0.3, scattering by 0.2. Those tests extrapolated the basis, where this calculation takes the DFT code's correction for it, and their errors needn't hold where compact d or f levels form a band edge. The DFT code calculates the quasiparticle levels. Our own scripts extrapolate them in k-points, apply the DFT code's correction for the incomplete basis, interpolate the corrections onto the crystal's denser bands, and for heavy atoms may estimate spin–orbit coupling from its effect in r²SCAN."}, "notes": ["G₀W₀ from HSE06, by the DFT code, on the structure that r²SCAN relaxed in the DFT code, with the screening's full dependence on frequency and without spin–orbit coupling or phonons."], "caution": "Some of these results are doubtful; see the notes after them.", "values": {"band_gap_by_G₀W₀_from_HSE06_in_eV": 2.0, "least_direct_gap_by_G₀W₀_from_HSE06_in_eV": 2.0, "excess_of_the_least_direct_gap_over_the_band_gap_by_G₀W₀_from_HSE06_in_eV": 0}, "structure": {"cell": {"a": 7.698, "b": 6.536, "c": 6.293}, "sites": [["Cu", "4b", 0.2494, 0.172, 0], ["Cd", "2a", 0, 0.3423, 0.498], ["Ge", "2a", 0, 0.6776, 0.9958], ["S", "2a", 0, 0.3451, 0.9027], ["S", "2a", 0, 0.7047, 0.3523], ["S", "4b", 0.2304, 0.8449, 0.863]], "relaxed_in": "r²SCAN", "starting_structure": "a measured one from the Crystallography Open Database"}, "notes_on_the_results": {"notes": ["Band gap by G₀W₀: 2.00 eV, direct, at Γ.", "In HSE06, G₀W₀'s two edge states lie 1.68 eV apart. With bare exact exchange in place of HSE06's exchange and correlation they would lie 9.2 eV apart, so screening takes back 7.3 eV. The quasiparticles' weights Z are 0.76 at the top and 0.81 at the bottom.", "Convergence: 32 k-points, with the screening and the empty bands cut off at 100 eV, give an unconverged 1.58 eV between the final edge states. Extrapolating the mesh, from 16 and 32 points, changes that by +0.01 eV. The DFT code's own correction for the incomplete basis, taken from two further runs on that finer mesh, one without it and one with it and with the program's own choice of bands and screening cutoff, changes those states' separation by +0.41 eV. The numerical error is about ±0.25 eV, mostly from the basis. That error's share from the basis isn't measured for this crystal, but is taken as 40% of the correction, and at least 0.25 eV.", "The compact d levels of Cu converge very slowly with the basis in GW, so where they form a band edge, the gap rests on the DFT code's correction for that basis, and may be off by a few tenths of an eV. Spin–orbit coupling changes r²SCAN's gap by under 0.02 eV."], "on_the_method": {"caveats": ["The compact d levels of Cu converge very slowly with the basis in GW, so where they form a band edge, the gap rests on the DFT code's correction for that basis, and may be off by a few tenths of an eV.", "The numerical error is about ±0.25 eV, mostly from the basis. That error's share from the basis isn't measured for this crystal, but is taken as 40% of the correction, and at least 0.25 eV."], "uncertainty_of_the_calculation": {"band gap": "0.25 eV"}}}, "run_times": {"this_calculation": ["G₀W₀@HSE06 quasiparticle energies with their ground state (16 atoms, 16 k-points, 815 bands, 100 eV screening cutoff): 86 s on 16 vCPUs (Intel Xeon).", "G₀W₀@HSE06 quasiparticle energies with their ground state (16 atoms, 32 k-points, 815 bands, 100 eV screening cutoff): 71 s on 60 vCPUs (AMD EPYC).", "G₀W₀@HSE06 quasiparticle energies without the basis correction, with their ground state (16 atoms, 32 k-points, 815 bands, 100 eV screening cutoff): 8.7 min on 16 vCPUs (Intel Xeon).", "G₀W₀@HSE06 quasiparticle energies with the basis correction, with their ground state (16 atoms, 32 k-points, 510 bands, 100 eV screening cutoff): 5.4 min on 16 vCPUs (Intel Xeon).", "r²SCAN single point with band energies (16 atoms, 72 k-points, bands at 6 k-points): 24 s on 4 vCPUs (AMD EPYC).", "r²SCAN+SOC single point with band energies (16 atoms, 48 k-points, with a search for the band edges over many further k-points): 35 s on 16 vCPUs (Intel Xeon).", "Together these used 5.5 vCPU-hours."]}}